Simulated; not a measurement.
{"material": "CuZn on Ge(110)", "family": "metallic compounds on silicon and germanium", "design": {"semiconductor": "Ge", "face": "(110)", "contact": "CuZn"}, "name": "CuZn on Ge(110)", "semiconductor": "Ge", "semiconductor_face": "(110)", "contact": "CuZn", "contact_structure": "relaxed from COD 9008814", "contact_space_group": "Pm-3m", "spin": "none, so any magnetic order is left out", "terminating_element": null, "segregated_element": null, "method": "Periodic cells of alternating semiconductor and contact, each with two interfaces and its own orientation of the contact, which takes the strain. The learned potential PET-MAD chose each cell's endings and arrangement. Our DFT code then relaxed all but the semiconductor's middle in r²SCAN (PAW, 480 eV). A barrier joins r²SCAN's Fermi level to the bulk's HSE06 band edges through the electrostatic potential in that middle, with spin–orbit coupling in the valence edge. It and the interface energy are means of the cell's two interfaces. The interface energy is against the bulk semiconductor and the strained contact, whose strain energy is the learned potential's, at the chemical potentials given, which are in the middle of any range that is left free, and against the pure element for any added atoms. That with no reservoir has each cell at the potentials that favour it least, of those that the two crystals allow. A relaxation has settled once its forces are under 0.12 eV/Å and the next step promises under 0.03 eV, or once they are under 0.35 eV/Å and two steps have gained under 0.03 eV.", "check_against_measurements": {"summary": "This method failed its comparison with measurements on such contacts. Against published barriers of 12 compound contacts on Si and Ge, half of them sputtered nitrides and most with one reading, it was 0.30 eV off (root mean square). The difference between two contacts was 0.36 eV off, which is worse than the 0.26 eV of predicting none, and had the right sign in only 7 of 18 pairs that differ by 0.2 eV or more. Three of the nitrides, including the worst miss, had an amorphous layer at the interface, which the calculation lacks, but it fails without them too. SiGe and interface energies are unchecked. So these values are this method's, and aren't known to be a real contact's.", "properties": {}}, "known_limit": "In the comparison with measurements, six of the seven contacts on Ge whose electron barriers were calculated under 0.35 eV measure 0.49 to 0.60 eV. So a low calculated electron barrier on Ge, or a high one for holes, is probably not a real contact's.", "notes": ["every interface is clean and at 0 K; the search lets the outer 3 to 4 Å of each crystal mix, which for a reactive metal can take up most or all of the contact, as that may be only 11 Å thick", "the search is short and can miss the lowest arrangement, and the barriers have no image lowering or band bending", "the k-mesh is shifted to leave out the zone's centre, so states at a band's very edge aren't sampled; a negative barrier means that the Fermi level lies in the band, and its size is rough", "VASP supplied the band edges' small steps from the k-mesh to the true extrema, and the spin–orbit shift"], "caution": "Some of these results are doubtful; see the notes after them.", "electron_barrier_eV": 0.59, "hole_barrier_eV": 0.06, "hse06_band_gap_eV": 0.65, "interface_energy_J_per_m2": 0.86, "interface_energy_with_no_reservoir_J_per_m2": 0.93, "values_are": "means over the cells", "cells_without_a_result": 0, "barrier_standard_error_eV": 0.08, "barrier_standard_error_is": "from the 0.14 eV by which such a contact's cells usually scatter", "chemical_potentials_against_the_elements_eV": {"Ge": 0.0, "Cu": -0.11, "Zn": -0.11}, "cells": [{"contact_face": "(100)", "contact_strains_percent": [3.1, -2.8], "area_angstrom2": 68.3, "formula": "Cu33Ge78Zn43", "electron_barrier_eV": 0.75, "hole_barrier_eV": -0.1, "interface_energy_J_per_m2": 0.92, "k_mesh": [6, 2, 1], "largest_force_eV_per_angstrom": 0.029, "relaxation_settled": true, "thickest_mixed_layer_angstrom": 0.0, "contact_atoms": 76, "contact_atoms_over_3.6_angstrom_from_the_semiconductors": 56, "structure_from_the_learned_potential": {"lattice_angstrom": [[0.0, 5.676, 0.0], [-12.04, 0.0, 0.0], [5.998, -2.847, 40.773]], "species": ["Zn", "Zn", "Zn", "Zn", "Zn", "Zn", "Zn", "Zn", "Cu", "Cu", "Cu", "Cu", "Cu", "Cu", "Cu", "Cu", "Zn", "Zn", "Zn", "Zn", "Zn", "Zn", "Zn", "Zn", "Cu", "Zn", "Ge", "Ge", "Ge", "Ge", "Ge", "Ge", "Ge", "Ge", "Ge", "Ge", "Ge", "Ge", "Ge", "Ge", "Ge", "Ge", "Ge", "Ge", "Ge", "Ge", "Ge", "Ge", "Ge", "Ge", "Ge", "Ge", "Ge", "Ge", "Ge", "Ge", "Ge", "Ge", "Ge", "Ge", "Ge", "Ge", "Ge", "Ge", "Ge", "Ge", "Ge", "Ge", "Ge", "Ge", "Ge", "Ge", "Ge", "Ge", "Ge", "Ge", "Ge", "Ge", "Ge", "Ge", "Ge", "Ge", "Ge", "Ge", "Ge", "Ge", "Ge", "Ge", "Ge", "Ge", "Ge", "Ge", "Ge", "Ge", "Ge", "Ge", "Ge", "Ge", "Ge", "Ge", "Ge", "Ge", "Ge", "Ge", "Zn", "Zn", "Zn", "Zn", "Zn", "Zn", "Zn", "Zn", "Zn", "Zn", "Cu", "Cu", "Cu", "Cu", "Cu", "Cu", "Cu", "Cu", "Zn", "Zn", "Zn", "Zn", "Zn", "Zn", "Zn", "Zn", "Cu", "Cu", "Cu", "Cu", "Cu", "Cu", "Cu", "Cu", "Zn", "Zn", "Zn", "Zn", "Zn", "Zn", "Zn", "Zn", "Cu", "Cu", "Cu", "Cu", "Cu", "Cu", "Cu", "Cu"], "cartesian_positions_angstrom": [[-8.392, 4.975, -17.494], [-5.647, 2.127, -17.494], [-2.367, 2.133, -17.417], [-5.599, 4.971, -17.478], [-11.669, 4.97, -17.423], [-8.436, 2.132, -17.473], [-2.418, 4.963, -17.398], [-11.618, 2.137, -17.402], [-4.05, 0.76, -16.104], [-9.99, 0.664, -16.104], [-9.978, 3.608, -16.09], [-4.065, 3.493, -16.088], [-7.016, 3.554, -15.91], [-0.995, 3.55, -15.822], [-7.019, 0.709, -15.874], [-0.997, 0.712, -15.792], [-2.76, 4.942, -14.507], [-11.278, 2.158, -14.504], [-11.357, 4.964, -14.495], [-5.425, 2.107, -14.491], [-8.664, 2.155, -14.496], [-8.62, 4.992, -14.49], [-2.682, 2.134, -14.496], [-5.371, 4.945, -14.49], [-7.022, 0.711, -13.268], [-0.998, 0.71, -13.253], [-10.011, 2.836, -12.238], [-4.027, 4.258, -12.237], [-6.076, 2.737, -12.101], [-7.964, 4.36, -12.101], [-1.975, 2.774, -12.071], [-0.024, 4.321, -12.065], [-10.026, 1.467, -10.124], [-4.017, 5.636, -10.128], [-6.008, 1.404, -10.03], [-8.039, 5.694, -10.031], [-2.022, 1.404, -10.017], [-12.019, 0.022, -10.016], [-10.027, 2.823, -8.055], [-4.015, 4.277, -8.061], [-6.012, 2.841, -8.028], [-2.014, 2.846, -8.022], [-8.03, 4.257, -8.03], [-12.027, 4.253, -8.024], [-2.007, 1.419, -6.02], [-10.033, 1.419, -6.02], [-6.02, 1.419, -6.02], [0.0, 0.0, -6.02], [-8.027, 0.0, -6.02], [-4.013, 0.0, -6.02], [0.0, 4.257, -4.013], [-8.027, 4.257, -4.013], [-4.013, 4.257, -4.013], [-10.033, 2.838, -4.013], [-6.02, 2.838, -4.013], [-2.007, 2.838, -4.013], [-10.033, 1.419, -2.007], [-6.02, 1.419, -2.007], [-2.007, 1.419, -2.007], [-8.027, 0.0, -2.007], [-4.013, 0.0, -2.007], [0.0, 0.0, -2.007], [-8.027, 4.257, 0.0], [-4.013, 4.257, 0.0], [0.0, 4.257, 0.0], [-6.02, 2.838, 0.0], [-2.007, 2.838, 0.0], [-10.033, 2.838, 0.0], [-6.02, 1.419, 2.007], [-2.007, 1.419, 2.007], [-10.033, 1.419, 2.007], [-4.013, 0.0, 2.007], [0.0, 0.0, 2.007], [-8.027, 0.0, 2.007], [-4.013, 4.257, 4.013], [0.0, 4.257, 4.013], [-8.027, 4.257, 4.013], [-2.007, 2.838, 4.013], [-10.033, 2.838, 4.013], [-6.02, 2.838, 4.013], [-2.007, 1.419, 6.02], [-10.033, 1.419, 6.02], [-6.02, 1.419, 6.02], [0.0, 0.0, 6.02], [-8.027, 0.0, 6.02], [-4.013, 0.0, 6.02], [-8.036, 4.25, 8.023], [0.007, 4.251, 8.024], [-2.017, 2.843, 8.025], [-6.013, 2.844, 8.024], [-4.015, 4.277, 8.063], [-10.036, 2.818, 8.06], [-8.044, 0.01, 10.022], [-12.031, 5.682, 10.027], [-2.026, 1.403, 10.022], [-6.009, 1.407, 10.023], [-4.019, 5.638, 10.132], [-10.039, 1.449, 10.125], [-8.003, 4.318, 12.077], [-1.984, 2.767, 12.082], [-0.037, 4.313, 12.085], [-6.057, 2.771, 12.085], [-4.019, 4.28, 12.255], [-10.039, 2.804, 12.252], [-1.02, 0.701, 13.273], [-7.034, 0.706, 13.268], [-2.67, 2.138, 14.518], [-8.701, 4.952, 14.509], [-11.412, 4.948, 14.526], [-5.379, 2.133, 14.52], [-2.74, 4.931, 14.549], [-8.773, 2.15, 14.534], [-11.359, 2.158, 14.564], [-5.322, 4.934, 14.558], [-1.029, 0.7, 15.848], [-7.05, 0.708, 15.827], [-1.028, 3.546, 15.904], [-7.049, 3.54, 15.875], [-10.05, 0.648, 16.141], [-4.019, 0.764, 16.146], [-10.047, 3.597, 16.141], [-4.022, 3.486, 16.144], [-11.646, 2.121, 17.477], [-5.634, 4.964, 17.456], [-2.436, 4.965, 17.489], [-8.45, 2.121, 17.464], [-11.696, 4.968, 17.493], [-5.686, 2.118, 17.472], [-2.382, 2.118, 17.505], [-8.396, 4.967, 17.482], [-7.036, 0.705, 19.054], [-4.052, 0.719, 18.816], [-1.014, 0.704, 19.073], [-10.037, 0.69, 18.815], [-7.037, 3.541, 19.052], [-4.053, 3.524, 18.805], [-1.013, 3.542, 19.068], [-10.036, 3.561, 18.804], [-8.644, 2.124, 20.404], [-5.45, 2.125, 20.409], [-2.646, 2.125, 20.399], [-11.417, 2.125, 20.404], [-8.63, 4.96, 20.404], [-5.437, 4.96, 20.408], [-2.66, 4.96, 20.396], [-11.431, 4.96, 20.405], [-7.041, 0.703, 21.774], [-4.055, 0.719, 21.996], [-1.022, 0.703, 21.724], [-10.02, 0.685, 21.998], [-7.043, 3.542, 21.783], [-4.059, 3.53, 21.99], [-1.021, 3.542, 21.723], [-10.015, 3.555, 21.992]]}, "structure_relaxed_in_r2scan": {"lattice_angstrom": [[0.0, 5.676, 0.0], [-12.04, 0.0, 0.0], [6.002, -2.846, 40.654]], "species": ["Zn", "Zn", "Zn", "Zn", "Zn", "Zn", "Zn", "Zn", "Cu", "Cu", "Cu", "Cu", "Cu", "Cu", "Cu", "Cu", "Zn", "Zn", "Zn", "Zn", "Zn", "Zn", "Zn", "Zn", "Cu", "Zn", "Ge", "Ge", "Ge", "Ge", "Ge", "Ge", "Ge", "Ge", "Ge", "Ge", "Ge", "Ge", "Ge", "Ge", "Ge", "Ge", "Ge", "Ge", "Ge", "Ge", "Ge", "Ge", "Ge", "Ge", "Ge", "Ge", "Ge", "Ge", "Ge", "Ge", "Ge", "Ge", "Ge", "Ge", "Ge", "Ge", "Ge", "Ge", "Ge", "Ge", "Ge", "Ge", "Ge", "Ge", "Ge", "Ge", "Ge", "Ge", "Ge", "Ge", "Ge", "Ge", "Ge", "Ge", "Ge", "Ge", "Ge", "Ge", "Ge", "Ge", "Ge", "Ge", "Ge", "Ge", "Ge", "Ge", "Ge", "Ge", "Ge", "Ge", "Ge", "Ge", "Ge", "Ge", "Ge", "Ge", "Ge", "Ge", "Zn", "Zn", "Zn", "Zn", "Zn", "Zn", "Zn", "Zn", "Zn", "Zn", "Cu", "Cu", "Cu", "Cu", "Cu", "Cu", "Cu", "Cu", "Zn", "Zn", "Zn", "Zn", "Zn", "Zn", "Zn", "Zn", "Cu", "Cu", "Cu", "Cu", "Cu", "Cu", "Cu", "Cu", "Zn", "Zn", "Zn", "Zn", "Zn", "Zn", "Zn", "Zn", "Cu", "Cu", "Cu", "Cu", "Cu", "Cu", "Cu", "Cu"], "cartesian_positions_angstrom": [[-8.395, 4.963, -17.48], [-5.648, 2.139, -17.481], [-2.37, 2.14, -17.41], [-5.575, 4.971, -17.462], [-11.672, 4.964, -17.416], [-8.467, 2.134, -17.457], [-2.447, 4.965, -17.386], [-11.595, 2.138, -17.389], [-4.052, 0.789, -16.096], [-9.992, 0.638, -16.097], [-9.985, 3.633, -16.071], [-4.061, 3.47, -16.071], [-7.019, 3.553, -15.925], [-0.997, 3.552, -15.846], [-7.02, 0.711, -15.906], [-0.999, 0.713, -15.824], [-2.744, 4.953, -14.527], [-11.295, 2.148, -14.524], [-11.389, 4.964, -14.497], [-5.458, 2.114, -14.493], [-8.66, 2.15, -14.515], [-8.587, 4.989, -14.493], [-2.651, 2.14, -14.5], [-5.378, 4.952, -14.509], [-7.021, 0.713, -13.259], [-1.002, 0.713, -13.249], [-10.008, 2.798, -12.23], [-4.034, 4.303, -12.229], [-6.074, 2.738, -12.094], [-7.969, 4.362, -12.095], [-1.986, 2.784, -12.07], [-0.018, 4.318, -12.07], [-10.026, 1.45, -10.106], [-4.018, 5.644, -10.103], [-6.01, 1.417, -10.018], [-8.034, 5.678, -10.016], [-2.02, 1.413, -10.012], [-12.025, 0.006, -10.01], [-10.031, 2.828, -8.049], [-4.014, 4.265, -8.047], [-6.015, 2.842, -8.02], [-2.012, 2.843, -8.017], [-8.03, 4.251, -8.018], [-12.034, 4.25, -8.015], [-2.007, 1.419, -6.02], [-10.033, 1.419, -6.02], [-6.02, 1.419, -6.02], [0.0, 0.0, -6.02], [-8.027, 0.0, -6.02], [-4.013, 0.0, -6.02], [0.0, 4.257, -4.013], [-8.027, 4.257, -4.013], [-4.013, 4.257, -4.013], [-10.033, 2.838, -4.013], [-6.02, 2.838, -4.013], [-2.007, 2.838, -4.013], [-10.033, 1.419, -2.007], [-6.02, 1.419, -2.007], [-2.007, 1.419, -2.007], [-8.027, 0.0, -2.007], [-4.013, 0.0, -2.007], [0.0, 0.0, -2.007], [-8.027, 4.257, 0.0], [-4.013, 4.257, 0.0], [0.0, 4.257, 0.0], [-6.02, 2.838, 0.0], [-2.007, 2.838, 0.0], [-10.033, 2.838, 0.0], [-6.02, 1.419, 2.007], [-2.007, 1.419, 2.007], [-10.033, 1.419, 2.007], [-4.013, 0.0, 2.007], [0.0, 0.0, 2.007], [-8.027, 0.0, 2.007], [-4.013, 4.257, 4.013], [0.0, 4.257, 4.013], [-8.027, 4.257, 4.013], [-2.007, 2.838, 4.013], [-10.033, 2.838, 4.013], [-6.02, 2.838, 4.013], [-2.007, 1.419, 6.02], [-10.033, 1.419, 6.02], [-6.02, 1.419, 6.02], [0.0, 0.0, 6.02], [-8.027, 0.0, 6.02], [-4.013, 0.0, 6.02], [-8.033, 4.252, 8.022], [0.003, 4.251, 8.02], [-2.013, 2.841, 8.02], [-6.017, 2.841, 8.022], [-4.015, 4.267, 8.055], [-10.035, 2.825, 8.055], [-8.038, -0.001, 10.024], [-12.032, 5.669, 10.023], [-2.017, 1.418, 10.021], [-6.011, 1.422, 10.028], [-4.014, 5.65, 10.112], [-10.037, 1.442, 10.113], [-8.009, 4.315, 12.092], [-1.988, 2.773, 12.089], [-0.028, 4.313, 12.094], [-6.044, 2.781, 12.099], [-4.012, 4.335, 12.262], [-10.037, 2.758, 12.261], [-1.02, 0.704, 13.277], [-7.04, 0.71, 13.278], [-2.634, 2.142, 14.54], [-8.667, 4.947, 14.535], [-11.448, 4.948, 14.548], [-5.415, 2.138, 14.543], [-2.728, 4.946, 14.584], [-8.761, 2.14, 14.578], [-11.373, 2.146, 14.606], [-5.341, 4.943, 14.602], [-1.032, 0.701, 15.904], [-7.052, 0.711, 15.886], [-1.031, 3.549, 15.938], [-7.052, 3.539, 15.919], [-10.052, 0.618, 16.15], [-4.021, 0.794, 16.151], [-10.051, 3.617, 16.137], [-4.022, 3.47, 16.138], [-11.623, 2.121, 17.486], [-5.609, 4.967, 17.467], [-2.464, 4.967, 17.497], [-8.479, 2.12, 17.477], [-11.695, 4.956, 17.507], [-5.68, 2.13, 17.489], [-2.388, 2.132, 17.518], [-8.404, 4.957, 17.499], [-7.037, 0.706, 19.007], [-4.051, 0.743, 18.802], [-1.016, 0.706, 19.026], [-10.042, 0.669, 18.802], [-7.037, 3.543, 19.017], [-4.052, 3.513, 18.805], [-1.017, 3.544, 19.036], [-10.04, 3.574, 18.805], [-8.642, 2.126, 20.359], [-5.48, 2.126, 20.363], [-2.617, 2.126, 20.355], [-11.421, 2.125, 20.361], [-8.601, 4.962, 20.357], [-5.44, 4.96, 20.364], [-2.66, 4.962, 20.354], [-11.463, 4.961, 20.36], [-7.042, 0.705, 21.722], [-4.057, 0.737, 21.907], [-1.022, 0.705, 21.673], [-10.018, 0.673, 21.908], [-7.043, 3.543, 21.737], [-4.054, 3.507, 21.916], [-1.023, 3.544, 21.686], [-10.02, 3.58, 21.917]]}}, {"contact_face": "(110)", "contact_strains_percent": [-2.8, -2.8], "area_angstrom2": 68.3, "formula": "Cu39Ge78Zn42", "electron_barrier_eV": 0.55, "hole_barrier_eV": 0.1, "interface_energy_J_per_m2": 0.81, "k_mesh": [4, 4, 1], "largest_force_eV_per_angstrom": 0.09, "relaxation_settled": true, "thickest_mixed_layer_angstrom": 0.0, "contact_atoms": 81, "contact_atoms_over_3.6_angstrom_from_the_semiconductors": 60, "structure_from_the_learned_potential": {"lattice_angstrom": [[4.013, 5.676, 0.0], [-8.027, 5.676, 0.0], [3.995, -2.831, 41.08]], "species": ["Zn", "Zn", "Cu", "Zn", "Cu", "Zn", "Zn", "Zn", "Cu", "Cu", "Cu", "Cu", "Cu", "Cu", "Cu", "Cu", "Zn", "Zn", "Zn", "Zn", "Zn", "Zn", "Ge", "Ge", "Ge", "Ge", "Ge", "Ge", "Ge", "Ge", "Ge", "Ge", "Ge", "Ge", "Ge", "Ge", "Ge", "Ge", "Ge", "Ge", "Ge", "Ge", "Ge", "Ge", "Ge", "Ge", "Ge", "Ge", "Ge", "Ge", "Ge", "Ge", "Ge", "Ge", "Ge", "Ge", "Ge", "Ge", "Ge", "Ge", "Ge", "Ge", "Ge", "Ge", "Ge", "Ge", "Ge", "Ge", "Ge", "Ge", "Ge", "Ge", "Ge", "Ge", "Ge", "Ge", "Ge", "Ge", "Ge", "Ge", "Ge", "Ge", "Ge", "Ge", "Ge", "Ge", "Ge", "Ge", "Ge", "Ge", "Ge", "Ge", "Ge", "Ge", "Ge", "Ge", "Ge", "Ge", "Ge", "Ge", "Cu", "Zn", "Zn", "Zn", "Zn", "Cu", "Cu", "Cu", "Cu", "Zn", "Zn", "Cu", "Cu", "Cu", "Cu", "Zn", "Zn", "Zn", "Zn", "Cu", "Cu", "Zn", "Zn", "Cu", "Zn", "Cu", "Zn", "Cu", "Zn", "Cu", "Zn", "Cu", "Zn", "Cu", "Zn", "Cu", "Zn", "Cu", "Zn", "Cu", "Zn", "Cu", "Zn", "Cu", "Zn", "Cu", "Zn", "Cu", "Zn", "Cu", "Zn", "Cu", "Zn", "Cu", "Zn", "Cu", "Zn", "Cu", "Zn"], "cartesian_positions_angstrom": [[-5.044, 4.949, -16.509], [-0.948, 2.148, -16.512], [-1.762, 8.32, -16.253], [-2.256, 5.889, -16.332], [-0.208, 4.451, -16.25], [0.282, 6.883, -16.332], [-3.782, 9.692, -16.329], [1.803, 3.074, -16.337], [2.303, 5.51, -16.119], [-4.277, 7.259, -16.127], [-2.994, 3.55, -16.088], [-7.012, 6.383, -16.002], [-2.099, 1.818, -14.349], [-3.891, 5.282, -14.345], [-2.288, 10.128, -14.328], [0.313, 2.645, -14.329], [-0.386, 8.308, -14.189], [-1.59, 4.468, -14.189], [0.872, 5.307, -14.112], [-2.854, 7.474, -14.12], [3.639, 5.799, -14.001], [-5.615, 6.981, -14.014], [-3.996, 9.954, -12.132], [-6.031, 8.494, -12.138], [-2.042, 2.706, -12.121], [-3.966, 4.388, -12.12], [-1.959, 8.507, -12.039], [-0.038, 4.269, -12.034], [-6.041, 7.124, -10.077], [-3.991, 11.322, -10.072], [-4.025, 5.718, -10.048], [2.024, 7.056, -10.046], [-1.997, 7.1, -10.024], [-0.003, 5.674, -10.02], [-6.018, 8.505, -8.039], [-2.007, 2.827, -8.046], [-4.01, 4.269, -8.048], [-4.013, 9.938, -8.037], [-2.005, 8.521, -8.022], [0.001, 4.25, -8.021], [-2.007, 7.095, -6.02], [-6.02, 7.095, -6.02], [2.007, 7.095, -6.02], [-4.013, 5.676, -6.02], [-8.027, 5.676, -6.02], [0.0, 5.676, -6.02], [-4.013, 4.257, -4.013], [-4.013, 9.932, -4.013], [0.0, 4.257, -4.013], [-2.007, 8.514, -4.013], [-6.02, 8.514, -4.013], [-2.007, 2.838, -4.013], [-2.007, 7.095, -2.007], [-6.02, 7.095, -2.007], [2.007, 7.095, -2.007], [-4.013, 5.676, -2.007], [-8.027, 5.676, -2.007], [0.0, 5.676, -2.007], [-4.013, 4.257, 0.0], [-4.013, 9.932, 0.0], [0.0, 4.257, 0.0], [-2.007, 8.514, 0.0], [-6.02, 8.514, 0.0], [-2.007, 2.838, 0.0], [-2.007, 7.095, 2.007], [-6.02, 7.095, 2.007], [2.007, 7.095, 2.007], [-4.013, 5.676, 2.007], [-8.027, 5.676, 2.007], [0.0, 5.676, 2.007], [-4.013, 4.257, 4.013], [-4.013, 9.932, 4.013], [0.0, 4.257, 4.013], [-2.007, 8.514, 4.013], [-6.02, 8.514, 4.013], [-2.007, 2.838, 4.013], [-2.007, 7.095, 6.02], [-6.02, 7.095, 6.02], [2.007, 7.095, 6.02], [-4.013, 5.676, 6.02], [-8.027, 5.676, 6.02], [0.0, 5.676, 6.02], [0.004, 4.246, 8.019], [-2.015, 8.524, 8.018], [-4.019, 9.941, 8.047], [-4.018, 4.265, 8.041], [-6.022, 8.501, 8.05], [-2.004, 2.827, 8.043], [0.006, 5.695, 10.001], [-2.021, 7.072, 10.0], [-4.061, 5.715, 10.037], [2.05, 7.049, 10.04], [-3.979, 11.297, 10.107], [-6.061, 7.142, 10.109], [-0.099, 4.394, 12.084], [-1.912, 8.368, 12.085], [-4.005, 4.314, 12.044], [-2.019, 2.771, 12.049], [1.96, 2.837, 12.194], [-3.975, 9.922, 12.191], [-1.009, 6.382, 13.569], [-5.599, 7.04, 14.194], [3.598, 5.722, 14.19], [-2.981, 7.782, 14.34], [0.974, 4.99, 14.337], [0.253, 2.492, 14.082], [-6.263, 4.596, 14.073], [-2.26, 1.653, 14.154], [-3.746, 5.44, 14.143], [-1.656, 4.111, 14.416], [-0.342, 8.654, 14.411], [-7.022, 6.386, 16.305], [-4.31, 7.299, 16.409], [2.308, 5.478, 16.403], [-3.01, 3.548, 16.471], [1.732, 3.092, 16.082], [-3.735, 9.683, 16.08], [0.243, 6.851, 16.106], [-2.249, 5.921, 16.106], [-1.74, 8.303, 16.546], [-0.26, 4.472, 16.548], [-0.971, 2.151, 16.23], [-5.045, 4.95, 16.221], [0.394, 2.614, 18.27], [1.035, 4.978, 18.616], [-3.626, 5.451, 18.197], [-3.039, 7.8, 18.616], [1.621, 7.325, 18.2], [-1.668, 3.998, 18.594], [-5.014, 9.227, 18.21], [3.662, 5.941, 18.514], [-2.396, 10.164, 18.263], [-5.667, 6.838, 18.516], [-1.002, 6.388, 18.25], [-0.339, 8.778, 18.595], [-7.023, 6.39, 20.667], [1.685, 3.087, 20.401], [-3.012, 3.55, 20.762], [-2.35, 5.923, 20.38], [2.362, 5.442, 20.739], [-1.022, 2.119, 20.364], [-4.365, 7.337, 20.74], [-3.69, 9.693, 20.398], [-1.638, 8.296, 20.728], [-4.999, 4.985, 20.361], [-0.369, 4.48, 20.728], [0.341, 6.853, 20.381], [-2.33, 10.172, 22.478], [-5.719, 6.864, 22.804], [1.655, 7.298, 22.491], [-1.702, 4.017, 22.866], [-5.014, 9.229, 22.555], [3.711, 5.92, 22.804], [-3.665, 5.482, 22.489], [-2.971, 7.833, 22.782], [-1.003, 6.389, 22.488], [-0.311, 8.762, 22.868], [0.322, 2.61, 22.483], [0.966, 4.948, 22.78]]}, "structure_relaxed_in_r2scan": {"lattice_angstrom": [[4.013, 5.676, 0.0], [-8.027, 5.676, 0.0], [4.021, -2.807, 41.088]], "species": ["Zn", "Zn", "Cu", "Zn", "Cu", "Zn", "Zn", "Zn", "Cu", "Cu", "Cu", "Cu", "Cu", "Cu", "Cu", "Cu", "Zn", "Zn", "Zn", "Zn", "Zn", "Zn", "Ge", "Ge", "Ge", "Ge", "Ge", "Ge", "Ge", "Ge", "Ge", "Ge", "Ge", "Ge", "Ge", "Ge", "Ge", "Ge", "Ge", "Ge", "Ge", "Ge", "Ge", "Ge", "Ge", "Ge", "Ge", "Ge", "Ge", "Ge", "Ge", "Ge", "Ge", "Ge", "Ge", "Ge", "Ge", "Ge", "Ge", "Ge", "Ge", "Ge", "Ge", "Ge", "Ge", "Ge", "Ge", "Ge", "Ge", "Ge", "Ge", "Ge", "Ge", "Ge", "Ge", "Ge", "Ge", "Ge", "Ge", "Ge", "Ge", "Ge", "Ge", "Ge", "Ge", "Ge", "Ge", "Ge", "Ge", "Ge", "Ge", "Ge", "Ge", "Ge", "Ge", "Ge", "Ge", "Ge", "Ge", "Ge", "Cu", "Zn", "Zn", "Zn", "Zn", "Cu", "Cu", "Cu", "Cu", "Zn", "Zn", "Cu", "Cu", "Cu", "Cu", "Zn", "Zn", "Zn", "Zn", "Cu", "Cu", "Zn", "Zn", "Cu", "Zn", "Cu", "Zn", "Cu", "Zn", "Cu", "Zn", "Cu", "Zn", "Cu", "Zn", "Cu", "Zn", "Cu", "Zn", "Cu", "Zn", "Cu", "Zn", "Cu", "Zn", "Cu", "Zn", "Cu", "Zn", "Cu", "Zn", "Cu", "Zn", "Cu", "Zn", "Cu", "Zn", "Cu", "Zn"], "cartesian_positions_angstrom": [[-5.037, 4.962, -16.486], [-0.983, 2.121, -16.487], [-1.751, 8.322, -16.256], [-2.295, 5.884, -16.324], [-0.254, 4.438, -16.255], [0.29, 6.877, -16.324], [-3.779, 9.697, -16.362], [1.774, 3.062, -16.365], [2.287, 5.477, -16.066], [-4.294, 7.282, -16.069], [-3.009, 3.543, -16.096], [-7.024, 6.38, -16.028], [-2.097, 1.818, -14.291], [-3.924, 5.272, -14.292], [-2.303, 10.101, -14.312], [0.297, 2.664, -14.316], [-0.382, 8.323, -14.166], [-1.624, 4.445, -14.166], [0.817, 5.327, -14.094], [-2.821, 7.435, -14.096], [3.649, 5.788, -14.008], [-5.657, 6.977, -14.009], [-4.016, 9.981, -12.108], [-6.023, 8.462, -12.11], [-2.05, 2.724, -12.071], [-3.979, 4.369, -12.07], [-1.99, 8.526, -11.999], [-0.024, 4.242, -11.999], [-6.038, 7.112, -10.033], [-4.003, 11.331, -10.032], [-4.028, 5.71, -10.009], [2.017, 7.063, -10.009], [-2.003, 7.084, -9.995], [-0.003, 5.683, -9.995], [-6.025, 8.51, -8.024], [-2.008, 2.835, -8.029], [-4.016, 4.259, -8.03], [-4.016, 9.934, -8.022], [-2.01, 8.521, -8.012], [-0.002, 4.249, -8.012], [-2.007, 7.095, -6.02], [-6.02, 7.095, -6.02], [2.007, 7.095, -6.02], [-4.013, 5.676, -6.02], [-8.027, 5.676, -6.02], [0.0, 5.676, -6.02], [-4.013, 4.257, -4.013], [-4.013, 9.932, -4.013], [0.0, 4.257, -4.013], [-2.007, 8.514, -4.013], [-6.02, 8.514, -4.013], [-2.007, 2.838, -4.013], [-2.007, 7.095, -2.007], [-6.02, 7.095, -2.007], [2.007, 7.095, -2.007], [-4.013, 5.676, -2.007], [-8.027, 5.676, -2.007], [0.0, 5.676, -2.007], [-4.013, 4.257, 0.0], [-4.013, 9.932, 0.0], [0.0, 4.257, 0.0], [-2.007, 8.514, 0.0], [-6.02, 8.514, 0.0], [-2.007, 2.838, 0.0], [-2.007, 7.095, 2.007], [-6.02, 7.095, 2.007], [2.007, 7.095, 2.007], [-4.013, 5.676, 2.007], [-8.027, 5.676, 2.007], [0.0, 5.676, 2.007], [-4.013, 4.257, 4.013], [-4.013, 9.932, 4.013], [0.0, 4.257, 4.013], [-2.007, 8.514, 4.013], [-6.02, 8.514, 4.013], [-2.007, 2.838, 4.013], [-2.007, 7.095, 6.02], [-6.02, 7.095, 6.02], [2.007, 7.095, 6.02], [-4.013, 5.676, 6.02], [-8.027, 5.676, 6.02], [0.0, 5.676, 6.02], [0.006, 4.243, 8.006], [-2.007, 8.532, 8.008], [-4.014, 9.934, 8.026], [-4.01, 4.258, 8.023], [-6.017, 8.513, 8.029], [-2.001, 2.837, 8.027], [0.012, 5.7, 9.966], [-2.011, 7.073, 9.964], [-4.052, 5.73, 9.996], [2.054, 7.04, 9.996], [-3.968, 11.302, 10.065], [-6.055, 7.144, 10.065], [-0.075, 4.387, 12.05], [-1.917, 8.394, 12.047], [-3.996, 4.314, 12.002], [-2.007, 2.789, 12.0], [1.987, 2.825, 12.16], [-3.982, 9.954, 12.163], [-0.998, 6.396, 13.618], [-5.616, 7.042, 14.178], [3.628, 5.75, 14.175], [-2.972, 7.8, 14.313], [0.98, 4.995, 14.314], [0.257, 2.514, 14.044], [-6.257, 4.601, 14.037], [-2.254, 1.66, 14.116], [-3.746, 5.456, 14.111], [-1.654, 4.114, 14.401], [-0.334, 8.678, 14.399], [-7.016, 6.401, 16.299], [-4.308, 7.309, 16.357], [2.32, 5.493, 16.355], [-3.003, 3.562, 16.482], [1.721, 3.093, 16.096], [-3.708, 9.707, 16.095], [0.256, 6.871, 16.088], [-2.245, 5.928, 16.088], [-1.735, 8.304, 16.564], [-0.253, 4.498, 16.566], [-0.956, 2.169, 16.209], [-5.047, 4.958, 16.204], [0.369, 2.618, 18.293], [1.062, 4.99, 18.599], [-3.623, 5.473, 18.176], [-3.051, 7.816, 18.598], [1.632, 7.332, 18.179], [-1.674, 4.007, 18.594], [-5.008, 9.242, 18.194], [3.668, 5.945, 18.498], [-2.358, 10.189, 18.288], [-5.658, 6.862, 18.497], [-0.995, 6.403, 18.278], [-0.318, 8.798, 18.594], [-7.015, 6.406, 20.65], [1.708, 3.094, 20.388], [-3.002, 3.568, 20.783], [-2.352, 5.927, 20.397], [2.346, 5.45, 20.762], [-1.027, 2.128, 20.387], [-4.335, 7.362, 20.763], [-3.696, 9.718, 20.386], [-1.64, 8.307, 20.688], [-4.976, 5.008, 20.383], [-0.349, 4.503, 20.686], [0.362, 6.882, 20.397], [-2.329, 10.178, 22.486], [-5.712, 6.876, 22.789], [1.678, 7.322, 22.526], [-1.676, 4.044, 22.876], [-5.007, 9.246, 22.558], [3.722, 5.941, 22.788], [-3.671, 5.493, 22.525], [-2.946, 7.846, 22.81], [-0.994, 6.406, 22.472], [-0.316, 8.77, 22.877], [0.34, 2.638, 22.489], [0.958, 4.969, 22.81]]}}, {"contact_face": "(110)", "contact_strains_percent": [-2.8, -2.8], "area_angstrom2": 45.6, "formula": "Cu26Ge56Zn28", "electron_barrier_eV": 0.48, "hole_barrier_eV": 0.17, "interface_energy_J_per_m2": 0.85, "k_mesh": [4, 4, 1], "largest_force_eV_per_angstrom": 0.04, "relaxation_settled": true, "thickest_mixed_layer_angstrom": 0.0, "contact_atoms": 54, "contact_atoms_over_3.6_angstrom_from_the_semiconductors": 40, "structure_from_the_learned_potential": {"lattice_angstrom": [[4.013, 5.676, 0.0], [-4.013, 5.676, 0.0], [1.964, -2.846, 42.95]], "species": ["Zn", "Zn", "Cu", "Cu", "Zn", "Cu", "Cu", "Zn", "Cu", "Cu", "Zn", "Zn", "Cu", "Zn", "Zn", "Ge", "Ge", "Ge", "Ge", "Ge", "Ge", "Ge", "Ge", "Ge", "Ge", "Ge", "Ge", "Ge", "Ge", "Ge", "Ge", "Ge", "Ge", "Ge", "Ge", "Ge", "Ge", "Ge", "Ge", "Ge", "Ge", "Ge", "Ge", "Ge", "Ge", "Ge", "Ge", "Ge", "Ge", "Ge", "Ge", "Ge", "Ge", "Ge", "Ge", "Ge", "Ge", "Ge", "Ge", "Ge", "Ge", "Ge", "Ge", "Ge", "Ge", "Ge", "Ge", "Ge", "Ge", "Ge", "Ge", "Zn", "Zn", "Cu", "Zn", "Zn", "Cu", "Cu", "Zn", "Cu", "Cu", "Zn", "Cu", "Cu", "Zn", "Zn", "Cu", "Zn", "Cu", "Zn", "Cu", "Zn", "Cu", "Zn", "Cu", "Zn", "Cu", "Zn", "Cu", "Zn", "Cu", "Zn", "Cu", "Zn", "Cu", "Zn", "Cu", "Zn", "Cu", "Zn"], "cartesian_positions_angstrom": [[-0.042, 4.234, -16.334], [-0.041, 1.416, -16.271], [1.973, 8.528, -16.343], [1.959, 2.853, -16.337], [-0.039, 9.941, -16.198], [1.932, 5.723, -16.269], [-2.011, 5.73, -16.27], [-0.039, 7.199, -16.036], [-0.048, 2.796, -14.205], [-0.032, 5.502, -14.196], [-2.179, 4.274, -14.272], [2.107, 4.27, -14.264], [-0.035, 0.154, -14.114], [1.83, 7.129, -14.153], [-1.903, 7.132, -14.146], [0.0, 10.01, -12.178], [0.006, 4.333, -12.087], [2.024, 8.455, -12.075], [-2.009, 8.456, -12.066], [4.017, 5.664, -10.091], [0.002, 5.694, -10.04], [2.018, 7.09, -10.035], [-2.011, 7.093, -10.029], [0.002, 9.946, -8.051], [0.001, 4.262, -8.035], [2.007, 8.516, -8.029], [2.01, 2.843, -8.026], [-2.007, 7.095, -6.02], [2.007, 7.095, -6.02], [-4.013, 5.676, -6.02], [0.0, 5.676, -6.02], [0.0, 9.932, -4.013], [0.0, 4.257, -4.013], [-2.007, 8.514, -4.013], [-2.007, 2.838, -4.013], [-2.007, 7.095, -2.007], [2.007, 7.095, -2.007], [-4.013, 5.676, -2.007], [0.0, 5.676, -2.007], [0.0, 9.932, 0.0], [0.0, 4.257, 0.0], [-2.007, 8.514, 0.0], [-2.007, 2.838, 0.0], [-2.007, 7.095, 2.007], [2.007, 7.095, 2.007], [-4.013, 5.676, 2.007], [0.0, 5.676, 2.007], [0.0, 9.932, 4.013], [0.0, 4.257, 4.013], [-2.007, 8.514, 4.013], [-2.007, 2.838, 4.013], [-2.007, 7.095, 6.02], [2.007, 7.095, 6.02], [-4.013, 5.676, 6.02], [0.0, 5.676, 6.02], [-0.003, 9.934, 8.032], [-0.0, 4.259, 8.034], [2.005, 8.513, 8.032], [-2.009, 8.507, 8.042], [-0.004, 11.356, 10.041], [-0.005, 5.674, 10.048], [2.001, 7.1, 10.048], [-2.01, 7.104, 10.072], [-0.015, 9.926, 12.041], [0.002, 4.243, 12.051], [1.998, 8.527, 12.052], [-2.01, 8.495, 12.111], [-0.009, 11.284, 14.081], [0.013, 5.608, 14.091], [2.01, 7.162, 14.098], [-2.025, 7.157, 14.191], [-0.26, 4.274, 16.167], [0.014, 9.967, 16.167], [1.885, 2.977, 16.126], [-0.257, 7.107, 16.287], [0.007, 1.416, 16.288], [1.891, 8.336, 16.202], [1.851, 5.622, 16.208], [-2.121, 4.351, 18.048], [-0.077, 8.556, 18.289], [-0.145, 2.878, 18.29], [-2.123, 7.094, 18.205], [-0.109, 5.683, 18.358], [3.892, 5.68, 18.363], [1.894, 4.247, 18.279], [1.892, 7.061, 18.337], [1.901, 5.664, 20.408], [-0.113, 9.933, 20.416], [1.9, 8.57, 20.31], [-0.117, 1.443, 20.406], [-2.114, 5.675, 20.293], [-0.101, 4.26, 20.413], [1.899, 2.833, 20.366], [-0.096, 7.119, 20.406], [-0.097, 5.691, 22.486], [1.91, 4.266, 22.516], [-0.097, 8.521, 22.488], [1.91, 7.108, 22.49], [3.916, 5.691, 22.486], [-2.104, 4.266, 22.441], [-0.097, 2.846, 22.485], [-2.104, 7.108, 22.468], [-2.098, 5.665, 24.549], [-0.097, 4.259, 24.557], [1.916, 2.894, 24.644], [-0.1, 7.117, 24.564], [1.917, 5.673, 24.664], [-0.085, 9.934, 24.557], [1.916, 8.51, 24.59], [-0.081, 1.444, 24.563]]}, "structure_relaxed_in_r2scan": {"lattice_angstrom": [[4.013, 5.676, 0.0], [-4.013, 5.676, 0.0], [1.958, -2.841, 43.026]], "species": ["Zn", "Zn", "Cu", "Cu", "Zn", "Cu", "Cu", "Zn", "Cu", "Cu", "Zn", "Zn", "Cu", "Zn", "Zn", "Ge", "Ge", "Ge", "Ge", "Ge", "Ge", "Ge", "Ge", "Ge", "Ge", "Ge", "Ge", "Ge", "Ge", "Ge", "Ge", "Ge", "Ge", "Ge", "Ge", "Ge", "Ge", "Ge", "Ge", "Ge", "Ge", "Ge", "Ge", "Ge", "Ge", "Ge", "Ge", "Ge", "Ge", "Ge", "Ge", "Ge", "Ge", "Ge", "Ge", "Ge", "Ge", "Ge", "Ge", "Ge", "Ge", "Ge", "Ge", "Ge", "Ge", "Ge", "Ge", "Ge", "Ge", "Ge", "Ge", "Zn", "Zn", "Cu", "Zn", "Zn", "Cu", "Cu", "Zn", "Cu", "Cu", "Zn", "Cu", "Cu", "Zn", "Zn", "Cu", "Zn", "Cu", "Zn", "Cu", "Zn", "Cu", "Zn", "Cu", "Zn", "Cu", "Zn", "Cu", "Zn", "Cu", "Zn", "Cu", "Zn", "Cu", "Zn", "Cu", "Zn", "Cu", "Zn"], "cartesian_positions_angstrom": [[-0.039, 4.237, -16.362], [-0.038, 1.406, -16.285], [1.97, 8.525, -16.375], [1.964, 2.851, -16.372], [-0.038, 9.954, -16.262], [1.929, 5.732, -16.249], [-2.004, 5.736, -16.247], [-0.038, 7.193, -16.037], [-0.05, 2.802, -14.213], [-0.037, 5.483, -14.179], [-2.192, 4.248, -14.276], [2.112, 4.248, -14.268], [-0.034, 0.14, -14.135], [1.821, 7.122, -14.121], [-1.895, 7.132, -14.118], [0.004, 10.038, -12.161], [0.012, 4.316, -12.058], [2.014, 8.467, -12.026], [-1.989, 8.467, -12.018], [4.021, 5.674, -10.058], [0.005, 5.685, -10.01], [2.014, 7.082, -9.998], [-2.001, 7.084, -9.993], [0.004, 9.943, -8.036], [0.003, 4.254, -8.02], [2.007, 8.518, -8.015], [2.014, 2.844, -8.012], [-2.007, 7.095, -6.02], [2.007, 7.095, -6.02], [-4.013, 5.676, -6.02], [0.0, 5.676, -6.02], [0.0, 9.932, -4.013], [0.0, 4.257, -4.013], [-2.007, 8.514, -4.013], [-2.007, 2.838, -4.013], [-2.007, 7.095, -2.007], [2.007, 7.095, -2.007], [-4.013, 5.676, -2.007], [0.0, 5.676, -2.007], [0.0, 9.932, 0.0], [0.0, 4.257, 0.0], [-2.007, 8.514, 0.0], [-2.007, 2.838, 0.0], [-2.007, 7.095, 2.007], [2.007, 7.095, 2.007], [-4.013, 5.676, 2.007], [0.0, 5.676, 2.007], [0.0, 9.932, 4.013], [0.0, 4.257, 4.013], [-2.007, 8.514, 4.013], [-2.007, 2.838, 4.013], [-2.007, 7.095, 6.02], [2.007, 7.095, 6.02], [-4.013, 5.676, 6.02], [0.0, 5.676, 6.02], [-0.003, 9.935, 8.02], [-0.004, 4.26, 8.024], [2.003, 8.509, 8.024], [-2.01, 8.508, 8.032], [-0.003, 11.355, 10.014], [-0.009, 5.677, 10.022], [2.001, 7.09, 10.025], [-2.012, 7.101, 10.045], [-0.01, 9.921, 11.994], [-0.006, 4.24, 12.005], [1.996, 8.524, 12.01], [-2.012, 8.509, 12.06], [0.003, 11.302, 14.017], [-0.008, 5.63, 14.03], [2.005, 7.152, 14.053], [-2.029, 7.194, 14.158], [-0.264, 4.275, 16.116], [0.029, 9.971, 16.119], [1.893, 2.973, 16.122], [-0.264, 7.088, 16.276], [0.02, 1.402, 16.268], [1.892, 8.322, 16.167], [1.859, 5.635, 16.191], [-2.117, 4.352, 18.02], [-0.068, 8.57, 18.248], [-0.149, 2.892, 18.25], [-2.121, 7.112, 18.242], [-0.112, 5.683, 18.37], [3.899, 5.683, 18.374], [1.897, 4.242, 18.263], [1.895, 7.067, 18.338], [1.901, 5.67, 20.388], [-0.116, 9.928, 20.421], [1.9, 8.567, 20.321], [-0.112, 1.451, 20.41], [-2.111, 5.659, 20.298], [-0.098, 4.253, 20.418], [1.898, 2.847, 20.406], [-0.099, 7.129, 20.409], [-0.099, 5.683, 22.509], [1.908, 4.274, 22.533], [-0.099, 8.52, 22.51], [1.908, 7.105, 22.505], [3.915, 5.685, 22.513], [-2.107, 4.273, 22.462], [-0.099, 2.846, 22.511], [-2.105, 7.104, 22.488], [-2.1, 5.671, 24.609], [-0.102, 4.253, 24.602], [1.913, 2.89, 24.67], [-0.098, 7.126, 24.61], [1.917, 5.659, 24.701], [-0.084, 9.927, 24.602], [1.911, 8.523, 24.586], [-0.087, 1.455, 24.611]]}}], "notes_on_the_results": {"notes": ["at hole barriers under 0.02 eV the Fermi level is inside r²SCAN's own valence band, whose holes may hold the barrier up", "the search could add or remove atoms at the chemical potentials given, as if from a reservoir, and the interface energy includes what that gained; had the two crystals been their only source, with pure elements left over, the same cells would give 0.93 J/m², or less if those elements reacted in turn"]}, "run_times": ["structure search with the learned potential PET-MAD, 3 runs (110 to 159 atoms): 495 to 768 s each on 16 vCPUs (AMD EPYC, Intel Xeon).", "r²SCAN relaxation in our DFT code, 3 runs (110 to 159 atoms): 140 to 406 s each on 16 vCPUs (AMD EPYC).", "r²SCAN single point in our DFT code (154 atoms): 434 s on 60 vCPUs (AMD EPYC).", "r²SCAN single point in our DFT code (159 atoms): 217 s on 60 vCPUs (AMD EPYC).", "r²SCAN single point in our DFT code (110 atoms): 246 s on 16 vCPUs (AMD EPYC)."]}